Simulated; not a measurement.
{"formula": "HgS2O6F2", "space_group": "P-3", "property": "effective masses", "method": {"name": "r²SCAN+rVV10 without spin–orbit coupling or phonons, as the bare bands' conductivity masses, averaged over each edge's carriers at 300 K", "program": "The DFT code and BoltzTraP2 26.3.1", "known_error": "We have no test on bands as narrow as its holes', whose masses depend strongly on the functional, and whose real carriers often hop as small polarons, while in our tests the electrons' masses of 12 semiconductors were 8% off HSE06's."}, "notes": ["A carrier's mass is the harmonic mean over directions.", "The distance to the next band is the least at one k-point, among the states within 0.1 eV of the edge.", "Spin–orbit coupling on its heavy atoms can change the masses markedly.", "Values are capped at 50 mₑ. A heavier mass is only rough, and the interpolation's noise can make it far too light.", "The remaining notes are on the crystal's structure and ground state.", "The gap in r²SCAN+rVV10 is typically 20 to 30% too narrow, by our tests."], "caution": "Some of these results are doubtful; see the notes after them.", "values": {"electron_mass_mₑ": 1.1, "electron_masses_by_direction_mₑ": {"in the ab plane": 1.0, "along c": 1.2}, "electron_density_of_states_mass_mₑ": 1.0, "effective_density_of_conduction_states_at_300_K_per_cm3": 2.6e+19, "conduction_bottom_at": "Γ", "distance_to_the_next_conduction_band_eV": 3.81, "hole_mass_mₑ": 3.0, "hole_masses_by_direction_mₑ": {"in the ab plane": 2.0, "along c": "over 50"}, "hole_density_of_states_mass_mₑ": 12, "effective_density_of_valence_states_at_300_K_per_cm3": 1.1e+21, "valence_top_at": "L", "distance_to_the_next_valence_band_eV": 0.16}, "structure": {"cell": {"a": 5.114, "c": 7.044}, "sites": [["Hg", "1a", 0, 0, 0], ["S", "2d", "1/3", "2/3", 0.244], ["O", "6g", 0.054, 0.3947, 0.1954], ["F", "2d", "1/3", "2/3", 0.4654]], "relaxed_in": "r²SCAN+rVV10", "starting_structure": "a calculated one from the Alexandria database"}, "ground_state": {"method": "r²SCAN+rVV10", "program": "dft", "energy_above_hull_meV_per_atom": 0, "magnetic_order": "none"}, "notes_on_the_results": {"notes": ["Holes, whose edge lies at L: 2.02 mₑ in the ab plane and 470 along c, with a harmonic mean of 3.02. Their density-of-states mass, with all bands and valleys, is 12.4 mₑ. At the edge's own wavevector, the next band lies 0.68 eV lower. Among the states within 0.1 eV of the edge, that vertical distance falls to about 0.16 eV.", "HSE06 puts the valence top at M, so the holes' masses may differ from these.", "With spin–orbit coupling the valence top is at M, so the holes' masses may differ from these."]}, "run_times": {"this_property": ["r²SCAN+rVV10 single point with band energies, 2 runs (11 atoms, 72 k-points): 10 s (bands at 68 k-points) and 12 s (bands at 1 k-point) on 4 vCPUs.", "r²SCAN+rVV10 single point with band energies, 4 runs (11 atoms, 72 k-points): from 6 s (bands at 296 k-points) to 8 s (bands at 320 k-points) on 16 vCPUs (AMD EPYC), summing to 27 s.", "BoltzTraP2, band interpolation and Boltzmann transport (11 atoms, 3 bands, 585 irreducible k-points): 10 s on 4 vCPUs (AMD EPYC).", "Together these used 9.3 vCPU-minutes."]}}